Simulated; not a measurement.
{"formula": "Hf4Co2Al5", "space_group": "P2/m", "property": "electric field gradients and quadrupole couplings", "method": {"name": "r²SCAN", "program": "dft", "known_error": "In our tests on 74 crystals, none a known magnet or with a U, 83 quadrupole couplings lay typically 10% from the measured ones, but small ones can be far off, and in four salts with nearly degenerate d orbitals Fe's Mössbauer splittings were mostly 1.6 to 3 times too large."}, "notes": ["The gradients are for atoms at rest. Vzz is the tensor's principal value of largest size. A coupling is the size of eQVzz/h, for the isotope's tabulated quadrupole moment Q (Stone, IAEA, INDC(NDS)-0833, 2021). A site's number counts its element's sites in the structure's order.", "Spin–orbit coupling is left out, which can move the gradients at and beside Hf. In our tests it moved some heavy elements' by next to nothing, and Bi's in Bi₂Se₃ by over half.", "The gradients are those of the magnetic state, whose order, uneven filling of the orbitals or slight distortion can give a site a gradient or an asymmetry that the structure's symmetry forbids. Where it makes a site's atoms differ, the largest is given. An NQR line leaves out the hyperfine field of that order, which would split it.", "The remaining notes are on the crystal's structure and ground state.", "r²SCAN puts the magnetic metals Cr, Fe and Co too low in energy beside many of their compounds, so one that has been made can seem unstable, most of all where that element is among its competing phases.", "r²SCAN can give a metal moments that are too large, or that the real one lacks, and can choose the wrong order."], "caution": "Some of these results are doubtful; see the notes after them.", "values": {"sites": {"Hf1": {"Vzz_1e21_V_per_m2": 10.7, "asymmetry": 1.0, "isotope": "177Hf", "quadrupole_coupling_size_MHz": 868, "highest_NQR_line_MHz": 166}, "Hf2": {"Vzz_1e21_V_per_m2": -12.4, "asymmetry": 0.89, "isotope": "177Hf", "quadrupole_coupling_size_MHz": 1008, "highest_NQR_line_MHz": 198}, "Co": {"Vzz_1e21_V_per_m2": 8.0, "asymmetry": 0.37, "isotope": "59Co", "quadrupole_coupling_size_MHz": 81.2, "highest_NQR_line_MHz": 17.2}, "Al1": {"Vzz_1e21_V_per_m2": -3.19, "asymmetry": 0.14, "Vzz_axis": "at 57° to its shortest bond (to Al)", "isotope": "27Al", "quadrupole_coupling_size_MHz": 11.3, "highest_NQR_line_MHz": 3.38}, "Al2": {"Vzz_1e21_V_per_m2": -2.32, "asymmetry": 0.24, "Vzz_axis": "at 12° to its shortest bond (to Co)", "isotope": "27Al", "quadrupole_coupling_size_MHz": 8.23, "highest_NQR_line_MHz": 2.44}, "Al3": {"Vzz_1e21_V_per_m2": -2.11, "asymmetry": 0.43, "Vzz_axis": "at 14° to its shortest bond (to Co)", "isotope": "27Al", "quadrupole_coupling_size_MHz": 7.48, "highest_NQR_line_MHz": 2.17}}}, "structure": {"cell": {"a": 6.941, "b": 3.143, "c": 8.733, "beta": 94.25}, "sites": [["Hf", "2m", 0.2758, 0, 0.5563], ["Hf", "2m", 0.3287, 0, 0.1358], ["Co", "2n", 0.4275, 0.5, 0.3587], ["Al", "1b", 0, 0.5, 0], ["Al", "2n", 0.0491, 0.5, 0.3155], ["Al", "2n", 0.3205, 0.5, 0.8461]], "relaxed_in": "r²SCAN", "starting_structure": "a calculated one from the Alexandria database"}, "ground_state": {"method": "r²SCAN", "program": "dft", "energy_above_hull_meV_per_atom": 109, "magnetic_order": "antiferromagnetic"}, "notes_on_the_results": {"notes": ["By Löwdin's projections, Al1's p orbital along the axis of Vzz holds 0.91 electrons, and the two across it 0.70 each on average; Al2's p orbital along the axis of Vzz holds 0.89 electrons, and the two across it 0.74 each on average; Al3's p orbital along the axis of Vzz holds 0.87 electrons, and the two across it 0.75 each on average. These counts move charge from anions to cations, so they compare only between sites with like neighbours, and to about 0.03 electron. In our tests such counts followed large changes of a gradient, but not always those of about 10%.", "At Hf1, Hf2 and Co, a coarser mesh of k-points may change the gradient by up to a quarter, or by 0.04 × 10²¹ V/m² where it is small.", "Where the asymmetry is near 1, Vzz's sign and axis say little."]}, "run_times": {"this_property": ["r²SCAN single point with electric field gradients, 2 runs (22 atoms, spin-polarised): 81 s (240 k-points) and 2.2 min (500 k-points) on 16 vCPUs (AMD EPYC).", "r²SCAN single point (22 atoms, 240 k-points, spin-polarised): 80 s on 16 vCPUs (AMD EPYC).", "Together these used 78 vCPU-minutes."]}}